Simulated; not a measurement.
{"formula": "LaMnFeSi2", "space_group": "I-4m2", "property": "relaxed structure and formation energy", "method": {"name": "r²SCAN", "program": "dft", "known_error": "On magnetic metals in our tests, it missed measured formation enthalpies by 0.08 eV per atom and volumes by 2% on average. Its competing phases and elements may have used any of our builds. Put on one zero, their energies agreed within 0.13 meV per atom in nine of ten, but about one magnetic run in fifty ended in another state."}, "notes": ["A learned potential took the relaxation's first steps, and DFT finished it. No distortion of lower symmetry was looked for, except any that an order of spins or orbitals brings, so the crystal may be unstable against one.", "The hull is built from a list of measured and predicted phases of these elements, in the same method. Most of those were relaxed by a learned potential and then loosely by DFT, which in a few left the potential's cell as it was.", "In our tests the cohesive energies of 22 transition metals missed by 0.4 eV per atom on average, and a compound carries its elements' errors in proportion.", "The states at the Fermi level are averaged over about 0.1 eV.", "Our list of phases has no other structure of this formula, so none was compared.", "The relaxed crystal is itself among the listed phases, one from the Materials Project.", "r²SCAN puts the magnetic metals Cr, Fe and Co too low in energy beside many of their compounds, so one that has been made can seem unstable, most of all where that element is among its competing phases. In our tests, the formation energies of CoSb, Co₂P, Zr₂Co, HfCo₂, FeGe, FeSi and Cr₃Si lay about 0.1 to 0.2 eV per atom above measured ones, but those of Pt's alloys with Cr or Fe (CrPt₃, FePt, FePt₃ and Fe₃Pt) lay about as far below.", "r²SCAN can give a metal moments that are too large, or that the real one lacks, and can choose the wrong order."], "caution": "Some of these results are doubtful; see the notes after them.", "values": {"formation_energy_eV_per_atom": -0.545, "energy_above_hull_meV_per_atom": 24, "cohesive_energy_eV_per_atom": 4.78, "band_gap_eV": 0.0, "states_at_fermi_level_per_eV_per_atom": 0.2, "unenhanced_sommerfeld_coefficient_mJ_per_K2_per_mol_of_atoms": 0.47, "density_g_per_cm3": 5.74, "volume_Å3_per_atom": 17.69, "magnetic_order": "antiferromagnetic", "kind_of_order_is_decided_in_this_method": true, "net_moment_μB_per_formula_unit": 0.0, "dimensions_of_bonding": 3, "is_polar": false, "nearest_neighbours_Å": {"Fe–Si": 2.46, "Mn–Si": 2.46, "La–Si": 3.17}, "neighbours": {"La": "8 Si at 3.17 Å, 4 Mn at 3.33 Å and 4 Fe at 3.33 Å", "Mn": "4 Si at 2.46 Å, 4 Fe at 2.90 Å and 4 La at 3.33 Å", "Fe": "4 Si at 2.46 Å, 4 Mn at 2.90 Å and 4 La at 3.33 Å", "Si": "2 Mn at 2.46 Å, 2 Fe at 2.46 Å, 1 Si at 2.55 Å and 4 La at 3.17 Å"}, "lowest_mixture_of_other_formulas": [{"formula": "LaMn2Si2", "space_group": "I4/mmm", "share_of_atoms": 0.5, "formation_energy_eV_per_atom": -0.631, "structure_is_from": "the Materials Project"}, {"formula": "LaFe3Si2", "space_group": "P6_3/mmc", "share_of_atoms": 0.388, "formation_energy_eV_per_atom": -0.456, "structure_is_from": "Alexandria"}, {"formula": "La6Si11", "space_group": "P2_1/c", "share_of_atoms": 0.1, "formation_energy_eV_per_atom": -0.733, "structure_is_by_analogy": true}, {"formula": "FeSi", "space_group": "P2_13", "share_of_atoms": 0.012, "formation_energy_eV_per_atom": -0.276, "structure_is_from": "the Materials Project"}], "energy_above_that_mixture_meV_per_atom": 24}, "structure": {"cell": {"a": 4.101, "c": 10.52}, "sites": [["La", "2a", 0, 0, 0], ["Mn", "2c", 0, 0.5, 0.25], ["Fe", "2d", 0, 0.5, 0.75], ["Si", "4e", 0, 0, 0.3786]], "relaxed_in": "r²SCAN", "before_relaxation": {"source": "a calculated one from the Materials Project", "space_group": "I-4m2", "cell": {"a": 4.023, "c": 10.377}, "sites": [["La", "2a", 0, 0, 0], ["Mn", "2c", 0, 0.5, 0.25], ["Fe", "2d", 0, 0.5, 0.75], ["Si", "4e", 0, 0, 0.3687]]}}, "notes_on_the_results": {"notes": ["The formation energy is relative to double hcp La, antiferromagnetic δ-Mn (lower in r²SCAN than its usual form), ferromagnetic bcc Fe and diamond Si.", "In its magnetic order, a distortion strains the crystal by up to 0.9% and shifts atoms by up to 0.05 Å, which is averaged out in the structure that is given.", "It has no gap, as the valence and conduction bands overlap, by at least 0.22 eV."]}, "run_times": {"relaxation_and_ground_state": ["r²SCAN single point, 2 runs (5 atoms, spin-polarised): 34 s (512 k-points, light settings) and 79 s (128 k-points) on 4 vCPUs (AMD EPYC).", "r²SCAN relaxation, 2 runs (5 atoms, spin-polarised): 27 s (512 k-points, 6 steps) and 40 s (400 k-points, 8 steps) on 4 vCPUs (AMD EPYC).", "r²SCAN relaxation, 3 runs (10 atoms, spin-polarised, 6 steps): from 16 s (256 k-points) to 28 s (240 k-points) on 16 vCPUs (AMD EPYC), summing to 65 s.", "r²SCAN single point, 20 runs (spin-polarised): from 11 s (5 atoms, 512 k-points, light settings) to 31 s (10 atoms, 256 k-points, light settings) on 4 vCPUs (AMD EPYC), summing to 7.1 min.", "r²SCAN single point, 7 runs (spin-polarised): from 8 s (10 atoms, 288 k-points, light settings) to 21 s (10 atoms, 540 k-points) on 16 vCPUs (AMD EPYC), summing to 1.7 min.", "r²SCAN single point with band energies, 3 runs (10 atoms, 540 k-points, spin-polarised): from 23 s (bands at 39 k-points) to 45 s (bands at 314 k-points) on 16 vCPUs (AMD EPYC), summing to 93 s.", "Together these used 1.8 vCPU-hours."]}}